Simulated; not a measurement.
{"material": "amorphous Zr₀.₉Ti₀.₁O₂ on Ge₇Sn", "family": "amorphous insulators on silicon, germanium and other cubic channels", "design": {"channel": "Ge7Sn", "host": "Zr", "guest": "Ti", "share": 0.1, "nitrogen": 0}, "what": "band alignment of amorphous Zr₀.₉Ti₀.₁O₂ and Ge₇Sn(001), as the mean of 10 stacks", "method": "A stack is periodic, with two abrupt interfaces on Ge₇Sn(001), and has no native oxide, interlayer, hydrogen or fixed charge. The insulator has just enough extra anions to take the electrons of the faces' cut bonds. The channel is an unstrained, ordered cell of eight atoms, and not a random alloy. The insulator was melted and quenched between the faces by the learned potential PET-MAD, with every mass set to 25 u, under restraints that keep the channel whole, its back bonds free of anions, the anions apart and the film unpolarised. Then r²SCAN relaxed it for up to about eight steps at one k-point, with the channel's inner planes held, and lined up the two sides by the potentials at their atoms. The insulator's edges are medians over 6 cells of the glass alone, which PET-MAD quenched and r²SCAN relaxed. They are from PBE0 with 1/ε∞ of exact exchange, in one snapshot of PET-MAD's zero-point and 300 K vibrations. The channel's edges are HSE06's at r²SCAN's lattice, with the valence edge raised as spin–orbit coupling raises r²SCAN's. The code is our DFT code, but for the channel's lattice and spin–orbit shift and the glass's ε∞, which are VASP's. The optical permittivity is from r²SCAN in VASP.", "check_against_measurements": {"summary": "This method failed its check, against internal photoemission from one group on 12 channels and photoemission from seven groups on silicon. Between channels, a change in the insulator's conduction edge over the channel's valence edge was 0.68 eV off (root mean square), where 0.5 was allowed and predicting no change gives 0.70. A change of insulator was 0.69 eV off for electrons, against 0.64, and 0.87 for holes, against 0.92. Without silica, both were about twice as far off as predicting no change. Against internal photoemission, the conduction edges of insulators other than silica lay 0.5 eV too low on silicon, on average, and 0.5 eV too high on germanium. Barriers for holes were 0.7 eV too high on average, and Al₂O₃'s and HfO₂'s on silicon 0.9 to 2.3 eV too high. Nine of the alloy channels weren't compared, SiGe among them. The channel's gap, which the barrier for electrons subtracts, is unchecked, as are the density, the permittivity and the bonds.", "properties": {}}, "caveats": ["The potential feels no long-range field, and it sets where the ions near the interface end up, and so the interface's dipole. Melting eight pairs again in r²SCAN moved their mean barriers by up to 0.7 eV, and the standard errors leave that out.", "A stack has a gap if r²SCAN gives it over 0.3 eV at its one k-point. The others are averaged in, and the mean is unsound if they are the majority.", "By our own rule, a cell is partly crystallised if its cations' strongest Bragg peak is over half a perfect crystal's. Glassy ones have 0.15 to 0.4 of it, and some lie between.", "The hybrid's gaps of these glasses can miss those of real films by about 2 eV either way. Silica's is 9.9 eV against a measured 8.9 (Afanas'ev and Stesmans, 2000)."], "caution": "Some of these results are doubtful; see the notes after them.", "percent_of_stacks_with_a_gap": 90.0, "channel_gap_ev": 0.019, "values": {"electron_barrier_ev": 2.5, "hole_barrier_ev": 3.007, "insulator_gap_ev": 5.526, "density_g_cm3": 5.157, "optical_permittivity": 4.598}, "standard_errors_of_sampling": {"electron_barrier_ev": 0.113, "hole_barrier_ev": 0.086, "insulator_gap_ev": 0.1, "density_g_cm3": 0.04, "optical_permittivity": 0.024}, "standard_deviation_between_stacks_ev": 0.248, "with_the_glass_edges_from": {"r2scan": {"electron_barrier_ev": 1.765, "hole_barrier_ev": 2.213}, "hse06": {"electron_barrier_ev": 2.278, "hole_barrier_ev": 2.921}, "dielectric_dependent_pbe0_at_rest": {"electron_barrier_ev": 2.531, "hole_barrier_ev": 3.12}}, "partly_crystallised_but_counted_with_the_rest": {"stacks": "0 of 10", "cells_of_the_glass": "0 of 6"}, "definitions": "The barrier for holes is the channel's valence edge less the insulator's, and that for electrons is the insulator's conduction edge less the channel's. By our own rule, the glass's valence edge passes over one filled level for every 20 anions, which in oxides usually puts it 0.2 to 0.7 eV under the highest, and with nitrogen can put it further. Its conduction edge passes over up to as many empty levels that are spread over fewer than ten atoms.", "notes_on_the_results": {"caveats": ["The channel has next to no gap in this calculation, and any that the real one has would lower the barrier for electrons."]}, "run_times": ["r²SCAN and HSE06 on the channel's crystal in our DFT code (8 atoms): 55 s on 16 vCPUs (Intel Xeon).", "melt, quench and vibrations of the glass with PET-MAD, 6 runs (99 atoms): 1,673 to 2,534 s each on 4 vCPUs (AMD EPYC, Intel Xeon).", "r²SCAN relaxation of the glass in our DFT code, 6 runs (99 atoms): 88 to 442 s each on 16 vCPUs (AMD EPYC, Intel Xeon).", "levels of the glass in our DFT code, once with HSE06 and twice with dielectric-dependent PBE0, 6 runs (99 atoms): 208 to 513 s each on 16 vCPUs (AMD EPYC, Intel Xeon).", "melt and quench of the insulator on the channel with PET-MAD, 10 runs (230 atoms): 555 to 1,229 s each on 16 vCPUs (AMD EPYC, Intel Xeon).", "r²SCAN relaxation of the stack in our DFT code, 10 runs (230 atoms): 255 to 760 s each on 16 vCPUs (AMD EPYC, Intel Xeon)."]}